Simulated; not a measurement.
{"formula": "V6Mn5Fe", "space_group": "Immm", "property": "Bader charges", "method": {"name": "r²SCAN, with Bader's analysis of the density", "program": "our DFT code", "known_error": "In our tests on over 100 crystals, our DFT code's and VASP's mean charges of an element differed by 0.01 e in the median, and by about 0.3 e at most, in perchlorates, where our DFT code's match a calculation with all the electrons."}, "notes": ["A Bader charge is not an oxidation state: in a salt it's usually smaller, and in an alloy it also counts how the atoms share the space.", "Our own script averages the atoms' charges, and gives any maximum of the density on a bond between two like atoms of a non-metal or metalloid to those atoms.", "Electrons between the atoms, as in an electride, count as an atom's unless the density has a maximum there.", "The remaining notes are on the crystal's structure and ground state.", "r²SCAN puts the magnetic metals Cr, Fe and Co too low in energy beside many of their compounds, so one that has been made can seem unstable, most of all where that element is among its competing phases.", "r²SCAN can give a metal moments that are too large, or that the real one lacks, and can choose the wrong order.", "r²SCAN's large moments on V made several metals' volumes over 5% too large in our tests."], "values": {"mean_charges_e": {"V": 0.62, "Mn": -0.59, "Fe": -0.78}, "mean_basin_volumes_Å3": {"V": 11.6, "Mn": 14.9, "Fe": 15.2}}, "structure": {"cell": {"a": 4.221, "b": 5.961, "c": 12.664}, "sites": [["V", "4g", 0, 0.2517, 0], ["V", "8l", 0, 0.2491, 0.3341], ["Mn", "2b", 0, 0.5, 0.5], ["Mn", "4i", 0, 0, 0.1661], ["Mn", "4j", 0.5, 0, 0.3325], ["Fe", "2c", 0.5, 0.5, 0]], "relaxed_in": "r²SCAN", "starting_structure": "a calculated one from the Alexandria database"}, "ground_state": {"method": "r²SCAN", "program": "our DFT code", "energy_above_hull_meV_per_atom": 3, "magnetic_order": "ferrimagnetic"}, "run_times": {"this_property": ["Our DFT code, r²SCAN single point with Bader charges (12 atoms, 540 k-points, spin-polarised): 47 s on 16 vCPUs (AMD EPYC)."]}}